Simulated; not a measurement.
{"material": "amorphous Ga₃₉Ta₃₃Hf₂₈ oxide", "nominal_atomic_percent": {"Ga": 13.13, "Hf": 9.43, "O": 66.33, "Ta": 11.11}, "how_its_cells_were_made": "The learned potential PET-MAD-S 1.6 cooled 6 melts of about 99 atoms (starting temperature 4400 to 4500 K) at 96 to 99 K/ps, with its pressure corrected to DFT's, to 45% of their starting temperature, and then to 300 K in a few ps. VASP, in r²SCAN+rVV10 without spin, then relaxed each glass's atoms and volume at 0 K. Springs kept the hot anions from pairing. So fast a quench leaves more disorder than a real glass has, and the composition may really crystallise or unmix.", "cell": "Number 3 of 6. One cell's values scatter about the glass's.", "atoms_in_the_cell": {"Ga": 13, "Hf": 9, "O": 65, "Ta": 11}, "structure": {"method": "A learned potential's quench, last relaxed in r²SCAN+rVV10 by our DFT code.", "cubic_cell_side_angstrom": 10.974, "positions_angstrom": {"Ga": [[8.23, 0.06, 5.71], [1.72, 2.12, 8.38], [4.27, 4.04, 7.93], [0.6, 3.65, 10.81], [6.44, 8.72, 7.47], [9.59, 2.35, 1.52], [4.04, 9.25, 8.86], [0.63, 6.81, 6.43], [7.31, 2.04, 10.49], [5.45, 0.47, 3.63], [7.48, 4.19, 3.55], [4.67, 6.66, 6.79], [4.78, 10.86, 6.41]], "Hf": [[4.15, 1.1, 9.97], [8.49, 6.69, 6.19], [5.06, 3.28, 4.96], [10.56, 8.9, 4.28], [6.28, 9.57, 0.09], [6.83, 9.02, 3.67], [1.03, 0.43, 5.74], [9.35, 10.2, 1.11], [3.19, 8.68, 5.12]], "O": [[5.04, 9.76, 4.73], [1.18, 8.41, 5.69], [4.59, 2.65, 0.23], [8.45, 6.23, 9.81], [8.34, 9.19, 10.38], [7.1, 3.72, 0.27], [5.71, 4.61, 3.22], [10.74, 7.54, 10.49], [3.28, 3.74, 3.83], [2.23, 8.98, 8.99], [8.37, 5.68, 4.21], [7.13, 6.1, 1.41], [8.52, 1.17, 0.6], [0.88, 3.5, 9.1], [10.44, 9.38, 8.5], [5.11, 10.28, 2.15], [1.53, 2.37, 6.49], [3.5, 6.79, 5.44], [7.68, 2.59, 8.8], [10.19, 8.9, 2.34], [4.46, 5.75, 8.32], [10.19, 0.71, 2.45], [6.17, 0.56, 10.47], [5.07, 7.94, 0.95], [10.03, 10.48, 5.49], [10.29, 6.82, 4.99], [0.74, 0.51, 7.82], [8.17, 8.17, 7.67], [8.42, 8.49, 4.72], [5.84, 8.71, 9.25], [10.19, 6.87, 7.6], [9.8, 5.98, 1.49], [4.44, 8.61, 7.09], [3.58, 3.98, 6.18], [5.4, 2.19, 2.94], [10.96, 10.4, 10.94], [7.51, 9.37, 1.78], [3.56, 2.57, 8.66], [3.14, 8.48, 3.16], [1.31, 5.21, 0.51], [6.45, 7.03, 6.36], [8.5, 4.81, 6.88], [1.05, 10.37, 3.9], [2.21, 10.63, 1.61], [5.8, 3.39, 7.01], [8.71, 1.68, 6.39], [0.66, 6.8, 2.93], [2.26, 7.95, 0.71], [2.13, 0.82, 9.88], [5.72, 7.35, 3.55], [4.13, 10.04, 10.69], [2.83, 10.59, 6.0], [7.28, 0.05, 4.05], [0.46, 2.4, 1.22], [4.02, 5.18, 1.47], [0.32, 4.24, 3.96], [1.28, 5.17, 6.22], [9.7, 3.73, 10.94], [8.95, 3.81, 2.53], [7.12, 3.18, 5.0], [6.73, 10.4, 6.72], [4.44, 0.05, 8.22], [1.31, 1.86, 4.21], [2.73, 2.11, 1.99], [4.83, 1.34, 5.25]], "Ta": [[10.17, 5.57, 3.39], [1.18, 0.99, 2.5], [1.87, 3.74, 5.19], [4.17, 3.28, 1.94], [3.46, 9.24, 1.52], [9.38, 7.96, 9.17], [7.72, 3.13, 7.02], [0.93, 10.26, 9.32], [8.4, 5.09, 0.29], [0.75, 6.87, 0.99], [5.42, 6.36, 2.02]]}}, "density": {"method": "The volume that VASP's r²SCAN+rVV10 gave after the learned potential's quench.", "known_error": "It was 4% from the measured density (root mean square) in 45 oxide glasses and dense films.", "g_per_cm3": 6.97}, "thermal_conductivity": {"method": "Calculated by the harmonic theory of Allen and Feldman, in r²SCAN+rVV10 without spin, by our plane-wave PAW DFT code. That relaxed the cell's atoms again at its volume, to 0.003 eV/Å, and found its force constants by perturbation theory, at 500 eV and Γ. They were interpolated to 4×4×4 wavevectors, with the long-ranged forces of the Born charges. A mode's diffusivity sums its couplings to the others by the heat flux, and we gave that sum's delta function a Gaussian's standard deviation of 1.1 meV, which is four spacings of the lower half of the modes. The modes have Bose–Einstein statistics, and the structure is frozen at every temperature. Anharmonicity, the long free paths of sound waves, any electrons' heat and a film's interfaces are left out.", "known_error": "It usually reads low, and it failed its check on films. For about 55 bulk oxide glasses at room temperature, it gave a median 0.8 of the measured value, and 0.65 to 1.1 for eight in ten. About a quarter of those were measured as diffusivities, which we multiplied by our own heat capacities. For 19 oxide and nitride films the median was 0.8 too, but that range was 0.5 to 1.6, and it predicted the changes between one laboratory's films no better than assuming none. In–Zn and In–Ga–Zn oxides read 0.45 to 0.75, and no oxide of Hf or Zr could be checked. Other temperatures are nearly unchecked, and the cold values can be much lower still, as Si₃N₄'s was at 100 K.", "cautions": ["Some of these results are doubtful; see the notes after them."], "at_300_k_w_per_m_k": 0.709, "along_x_y_and_z_at_300_k_w_per_m_k": [0.733, 0.712, 0.681], "by_temperature_w_per_m_k": {"100 K": 0.382, "150 K": 0.506, "200 K": 0.595, "250 K": 0.66, "300 K": 0.709, "400 K": 0.772, "500 K": 0.808, "600 K": 0.831}, "notes_on_the_results": {"cautions": ["In this cell, some interpolated modes away from Γ are imaginary, and are left out."]}}, "dielectric_response": {"method": "Perturbation theory in r²SCAN+rVV10 by our DFT code, on a shifted 2×2×2 mesh, with the ions' part from the harmonic modes at Γ. One soft mode can dominate that part in a cell.", "known_error": "These weren't themselves checked against measurements. In 356 oxide cells both constants were a median 2% above those of a method in VASP, whose static constant erred by about 25% against measured oxides. That one was 1.6 to 1.8 times too high for five of nine films with much La or Zr, and only 0.4 to 0.6 of the four highest measured constants, those of Nb₂O₅, SrTa₂O₆, LaLuO₃ and a bismuth borate.", "electronic_dielectric_constant": 3.86, "static_dielectric_constant": 13.3, "mean_born_charges_e": {"Ga": 3.09, "Hf": 4.86, "O": -2.28, "Ta": 5.86}}, "run_times": ["r²SCAN+rVV10 relaxation, perturbation theory with a field and Allen–Feldman sums in our DFT code (98 atoms): 721 s on 16 vCPUs (AMD EPYC)."]}